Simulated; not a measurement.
{"formula": "Sc2ZrNiIr2Al3", "space_group": "Amm2", "property": "optical response and colour of a metal", "method": {"name": "r²SCAN", "program": "dft", "known_error": "In our tests on 21 metals, its reflectance near 633 nm missed the measured one by 4 percentage points in the median, but by 19 to 28 in copper, TiN and AuAl₂, and in an earlier test by 38 in VN."}, "notes": ["The spectrum is that of independent particles, without local fields or spin–orbit coupling. The free electrons' damping isn't calculated, but taken as 0.1 eV. The transitions between bands are smeared by 0.1 eV, and their lifetimes, which would smooth peaks and dips, are left out.", "A reflectance is a flat surface's at normal incidence, and the colour is that of its mirror reflection in daylight. They and ε are means over polarisations. The film is free-standing and has that mean ε, and the sunlight is AM1.5G. The sphere is far smaller than the wavelength, and a value for a range is a mean over photon energy. The dip is the lowest clear local minimum from 390 to 750 nm, and its place is only rough.", "The lowest plasmon is taken as the first energy at which ε₁ rises through zero with an ε₂ under 2, or under 5 if that zero is sharp. The strongest peak of energy loss can lie far higher. Over 8 eV ε₁ often grazes zero, so the plasmon can be many eV wide, and another zero could have counted. Its energy hasn't been tested against measurement."], "structure": {"cell": {"a": 3.595, "b": 12.019, "c": 6.916}, "sites": [["Sc", "4d", 0, 0.203, 0], ["Zr", "2a", 0, 0, 0.3864], ["Ni", "2a", 0, 0, 0.7911], ["Ir", "4e", 0.5, 0.1662, 0.2957], ["Al", "2b", 0.5, 0, 0.036], ["Al", "4e", 0.5, 0.1228, 0.6745]], "relaxed_in": "r²SCAN", "starting_structure": "a calculated one from the Open Quantum Materials Database"}, "values": {"unscreened_plasma_energy_of_free_electrons_eV": 4.08, "least_unscreened_plasma_energy_over_polarisations_eV": 2.48, "polarisation_of_plasmon_and_onset": "along a", "lowest_plasmon_eV": 16.18, "interband_onset_eV": null, "reflectance_percent": {"450 nm": 56, "550 nm": 54, "633 nm": 53, "650 nm": 53}, "permittivity_at_633_nm": {"ε1": 2.3, "ε2": 21}, "dip_in_reflectance": {"wavelength_nm": 620, "reflectance_percent": 52}, "interband_ε2": {"0.5 eV": 61, "0.75 eV": 41, "1 eV": 33, "1.25 eV": 29, "1.5 eV": 23, "2 eV": 21, "3 eV": 15, "5 eV": 8.5}, "colour_CIELAB": {"L*": 79, "a*": -2, "b*": -1, "C*": 2}, "sunlight_absorbed_by_an_opaque_piece_percent": 40, "daylight_through_a_10_nm_film_percent": 20, "width_of_hyperbolic_range_eV": 0.0, "absorption_of_a_small_sphere_in_water_um2_per_um3": {"400 to 700 nm": 14, "700 to 1350 nm": 5.5}, "mean_interband_ε2_from_800_to_2500_nm": 36}, "ground_state": {"method": "r²SCAN", "program": "dft", "energy_above_hull_meV_per_atom": 60, "magnetic_order": "none"}, "notes_on_the_results": {"notes": ["The free electrons' plasma energy is 4.08 eV (5.9 along a, 2.5 along b and 2.9 along c). The plasmon is given for light polarised along a, where the crystal conducts best. That polarisation's ε₁ first rises through zero at 1.70 eV, but with an ε₂ of 18 that is too damped to count as a plasmon. The lowest zero that is sharp, or has little loss, is the plasmon at 16.18 eV.", "For light polarised along a, the ε₂ of the transitions between bands is already over 1 at 0.3 eV, the lowest energy that is looked at, so no onset is given. A clear window, in which it stays under 1 just above the plasmon, is looked for only where the plasmon lies under 5 eV.", "At 633 nm, depending on the polarisation, it reflects 50% along a, 54% along b and 54% along c, a contrast of 3 points by the unrounded values.", "The absorption of a small sphere of it in water has no strong, clear peak between 0.5 and 5 eV, but rises to 63 μm² per μm³ by 5 eV. The sphere's plasmon needs ε₁ near −3.5 and a small ε₂.", "From 0.66 eV to 1.17 eV, ε₁ is negative for one polarisation and positive for another, and that is the widest of several such stretches. But to count as hyperbolic it has to be larger in size than ε₂ in both, and no such range is 0.05 eV wide. Within that stretch it comes nearest at 0.84 eV, where ε is −48 + 20i along a, −12 + 53i along b and 11 + 44i along c."]}, "run_times": {"this_property": ["r²SCAN single point with independent-particle optics (9 atoms, 400 k-points, 200-point k-mesh for the optics, 125 bands, k·p interpolation between the k-points): 2.1 min on 4 vCPUs (AMD EPYC)."]}}